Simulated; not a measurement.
{"formula": "Ba16Nb5N19", "space_group": "P-1", "property": "relaxed structure and formation energy", "method": {"name": "r²SCAN", "program": "dft", "known_error": "On compounds other than oxides and halides in our tests, it missed measured formation enthalpies by 0.06 eV per atom and volumes by 1.6% on average. Its competing phases and elements may have used any of our builds. Put on one zero, their energies agreed within 0.13 meV per atom in nine of ten, but about one magnetic run in fifty ended in another state."}, "notes": ["The hull is built from a list of measured and predicted phases of these elements, in the same method. Most of those were relaxed by a learned potential and then loosely by DFT, which in a few left the potential's cell as it was.", "In our tests the cohesive energies of 22 transition metals missed by 0.4 eV per atom on average, and a compound carries its elements' errors in proportion.", "A label such as Ba1 counts that element's sites, in the structure's order.", "The formation energy is relative to bcc Ba, bcc Nb and N₂ molecules.", "Our list of phases has no other structure of this formula, so none was compared.", "The gap in r²SCAN is typically 20 to 30% too narrow, by our tests."], "structure": {"cell": {"a": 11.016, "b": 11.509, "c": 14.323, "alpha": 104.01, "beta": 101.56, "gamma": 97.86}, "sites": [["Ba", "2i", 0.0076, 0.2327, 0.4191], ["Ba", "2i", 0.0309, 0.7743, 0.2862], ["Ba", "2i", 0.0622, 0.5273, 0.8884], ["Ba", "2i", 0.117, 0.8748, 0.0367], ["Ba", "2i", 0.128, 0.5096, 0.6326], ["Ba", "2i", 0.1297, 0.31, 0.2186], ["Ba", "2i", 0.1584, 0.9999, 0.8089], ["Ba", "2i", 0.1799, 0.0021, 0.5106], ["Ba", "2i", 0.2829, 0.6195, 0.1426], ["Ba", "2i", 0.3458, 0.3362, 0.4905], ["Ba", "2i", 0.3851, 0.1545, 0.1133], ["Ba", "2i", 0.3987, 0.8146, 0.6385], ["Ba", "2i", 0.4177, 0.5167, 0.8949], ["Ba", "2i", 0.4538, 0.8481, 0.3826], ["Ba", "2i", 0.454, 0.4563, 0.3026], ["Ba", "2i", 0.4877, 0.8744, 0.1096], ["Nb", "2i", 0.186, 0.291, 0.9749], ["Nb", "2i", 0.217, 0.5974, 0.4172], ["Nb", "2i", 0.2698, 0.0588, 0.3065], ["Nb", "2i", 0.2836, 0.7546, 0.8546], ["Nb", "2i", 0.2957, 0.2399, 0.7208], ["N", "2i", 0.0283, 0.3485, 0.9755], ["N", "2i", 0.0937, 0.0254, 0.3154], ["N", "2i", 0.1084, 0.7468, 0.7878], ["N", "2i", 0.1319, 0.4501, 0.442], ["N", "2i", 0.149, 0.1306, 0.9911], ["N", "2i", 0.156, 0.5757, 0.2731], ["N", "2i", 0.1721, 0.2519, 0.6058], ["N", "2i", 0.1782, 0.7499, 0.4896], ["N", "2i", 0.2209, 0.2797, 0.8399], ["N", "2i", 0.2905, 0.6849, 0.9682], ["N", "2i", 0.3129, 0.934, 0.2045], ["N", "2i", 0.32, 0.0739, 0.6934], ["N", "2i", 0.3273, 0.387, 0.0856], ["N", "2i", 0.3248, 0.2222, 0.2913], ["N", "2i", 0.3642, 0.6538, 0.7627], ["N", "2i", 0.3705, 0.0647, 0.4371], ["N", "2i", 0.3736, 0.9215, 0.9031], ["N", "2i", 0.3984, 0.6097, 0.4651], ["N", "2i", 0.4625, 0.3389, 0.7461]], "relaxed_in": "r²SCAN", "before_relaxation": {"source": "a measured one from the Crystallography Open Database", "space_group": "P-1", "cell": {"a": 10.993, "b": 11.404, "c": 14.331, "alpha": 104.04, "beta": 101.55, "gamma": 97.76}, "sites": [["Ba", "2i", 0.0039, 0.2338, 0.42], ["Ba", "2i", 0.0353, 0.7764, 0.2833], ["Ba", "2i", 0.062, 0.5299, 0.8881], ["Ba", "2i", 0.1188, 0.878, 0.0364], ["Ba", "2i", 0.1273, 0.5084, 0.6349], ["Ba", "2i", 0.1307, 0.3048, 0.2175], ["Ba", "2i", 0.1562, 0.9982, 0.8083], ["Ba", "2i", 0.1792, 0.0033, 0.5081], ["Ba", "2i", 0.2769, 0.6223, 0.141], ["Ba", "2i", 0.3458, 0.3379, 0.4899], ["Ba", "2i", 0.3873, 0.1533, 0.1091], ["Ba", "2i", 0.3988, 0.8166, 0.6394], ["Ba", "2i", 0.4145, 0.5111, 0.8956], ["Ba", "2i", 0.45, 0.845, 0.3835], ["Ba", "2i", 0.4526, 0.4573, 0.2984], ["Ba", "2i", 0.4898, 0.8705, 0.113], ["Nb", "2i", 0.1832, 0.2898, 0.9732], ["Nb", "2i", 0.2161, 0.5966, 0.4158], ["Nb", "2i", 0.2719, 0.0585, 0.3059], ["Nb", "2i", 0.2848, 0.7548, 0.8558], ["Nb", "2i", 0.2936, 0.2362, 0.7192], ["N", "2i", 0.0255, 0.3474, 0.9696], ["N", "2i", 0.0961, 0.0329, 0.3158], ["N", "2i", 0.1088, 0.7432, 0.7881], ["N", "2i", 0.1314, 0.4516, 0.4436], ["N", "2i", 0.1465, 0.1292, 0.9919], ["N", "2i", 0.1534, 0.5725, 0.2709], ["N", "2i", 0.172, 0.2501, 0.6044], ["N", "2i", 0.1799, 0.7546, 0.4852], ["N", "2i", 0.2173, 0.2757, 0.8375], ["N", "2i", 0.2921, 0.6849, 0.9685], ["N", "2i", 0.31, 0.9227, 0.207], ["N", "2i", 0.3166, 0.0682, 0.6921], ["N", "2i", 0.3261, 0.3886, 0.0823], ["N", "2i", 0.3306, 0.2203, 0.2881], ["N", "2i", 0.3659, 0.6542, 0.7642], ["N", "2i", 0.3728, 0.0672, 0.437], ["N", "2i", 0.3732, 0.9241, 0.905], ["N", "2i", 0.3978, 0.6064, 0.4626], ["N", "2i", 0.4613, 0.3324, 0.7458]]}}, "values": {"formation_energy_eV_per_atom": -1.123, "energy_above_hull_meV_per_atom": 0, "cohesive_energy_eV_per_atom": 5.02, "band_gap_eV": 2.18, "gap_is_direct": false, "least_direct_gap_eV": 2.25, "density_g_per_cm3": 5.74, "volume_Å3_per_atom": 21.16, "magnetic_order": "none", "dimensions_of_bonding": 3, "is_polar": false, "nearest_neighbours_Å": {"Nb–N": 1.92, "Ba–N": 2.58}, "neighbours": {"Ba1": "5 N at 2.59 to 3.06 Å [distorted BaN₅ trigonal bipyramid]", "Ba2": "6 N (5 at 2.78 to 3.13 and 1 at 3.56 Å), 2 Ba at 3.54 and 3.63 Å and 2 Nb at 3.56 and 3.65 Å [1 more N at 3.92 Å]", "Ba3": "6 N (4 at 2.58 to 2.86 and 2 at 3.23 to 3.54 Å), 1 Ba at 3.39 Å and 2 Nb at 3.52 and 3.57 Å", "Ba4 and Ba12": "6 N at 2.76 to 3.49 Å [more N from 3.77 Å]", "Ba5": "5 N at 2.66 to 3.14 Å [2 more N at 3.75 to 3.86 Å]", "Ba6": "6 N at 2.59 to 3.47 Å and 1 Ba at 3.39 Å [1 more N at 3.59 Å]", "Ba7": "6 N at 2.71 to 3.10 Å", "Ba8": "5 N at 2.62 to 2.89 Å", "Ba9": "6 N (4 at 2.65 to 2.85 and 2 at 3.46 to 3.62 Å) and 5 Ba at 3.63 to 3.84 Å [1 more N at 3.82 Å]", "Ba10": "7 N at 2.71 to 3.62 Å, 3 Ba (1 at 3.44, 1 at 3.61 and 1 at 3.63 Å) and 1 Nb at 3.49 Å [1 more N at 4.12 Å]", "Ba11": "7 N at 2.72 to 3.48 Å and 1 Nb at 3.45 Å", "Ba13": "6 N (5 at 2.68 to 3.07 and 1 at 3.65 Å), 2 Ba at 3.33 and 3.46 Å and 2 Nb at 3.40 and 3.44 Å", "Ba14": "6 N at 2.76 to 3.27 Å [1 more N at 3.82 Å]", "Ba15": "7 N (5 at 2.71 to 3.00 and 2 at 3.70 to 3.71 Å), 6 Ba at 3.44 to 3.73 Å and 1 Nb at 3.71 Å [1 more N at 4.41 Å]", "Ba16": "6 N (5 at 2.64 to 3.18 and 1 at 3.60 Å) and 4 Ba at 3.55 to 3.80 Å [1 more N at 3.90 Å]", "Nb1, Nb2, Nb3, Nb4 and Nb5": "4 N at 1.92 to 2.02 Å [NbN₄ tetrahedron, angles 103 to 116°]", "N1": "1 Nb at 1.94 Å and 6 Ba (3 at 2.58 to 2.78 and 3 at 3.56 to 3.62 Å)", "N2, N6 and N8": "1 Nb at 1.96 to 1.98 Å and 4 Ba at 2.65 to 3.13 Å", "N3 and N13": "1 Nb at 1.95 to 1.96 Å and 6 Ba at 2.59 to 3.65 Å", "N4, N5, N10, N12, N14 and N15": "1 Nb at 1.92 to 1.97 Å and 5 Ba at 2.59 to 3.47 Å", "N7": "1 Nb at 1.96 Å and 5 Ba at 2.85 to 3.02 Å", "N9": "2 Nb at 2.02 Å (162° apart) and 4 Ba (3 at 2.88 to 3.10 and 1 at 3.54 Å)", "N11": "1 Nb at 1.97 Å and 5 Ba (2 at 2.64 to 2.76 and 3 at 3.15 to 3.46 Å)", "N16": "1 Nb at 1.95 Å and 5 Ba (3 at 2.62 to 2.76 and 2 at 3.10 to 3.23 Å)", "N17": "1 Nb at 1.93 Å and 5 Ba at 2.69 to 3.48 Å", "N18": "1 Nb at 1.95 Å and 6 Ba (5 at 2.71 to 3.27 and 1 at 3.70 Å)", "N19": "1 Nb at 1.94 Å and 6 Ba (4 at 2.71 to 2.86 and 2 at 3.60 to 3.62 Å)"}, "shortest_distances_of_other_pairs_Å": {"Nb–Nb": 4.0}, "lowest_mixture_of_other_formulas": [{"formula": "Ba5NbN5", "space_group": "Pbcm", "share_of_atoms": 0.55, "formation_energy_eV_per_atom": -0.986, "structure_is_by_analogy": true}, {"formula": "Ba2NbN3", "space_group": "C2/c", "share_of_atoms": 0.45, "formation_energy_eV_per_atom": -1.258, "structure_is_from": "the Materials Project"}], "energy_above_that_mixture_meV_per_atom": -14}, "measured": ["Measured at an unlisted temperature: a = 10.993 Å, b = 11.404 Å, c = 14.331 Å, α = 104.04°, β = 101.55° and γ = 97.76° (Zeitschrift für Naturforschung B 56, 604, 2001; COD 7222625). The relaxed volume is 1.1% larger. In the measured cell, the relaxed fractional coordinates put every atom within 0.15 Å of its measured place.", "Measured: volume 20.94 Å³/atom (diffraction)."], "notes_on_the_results": {"notes": ["DFT reaches this structure both by itself and after a learned potential has taken the relaxation's first steps. No distortion of lower symmetry was looked for, except any that an order of spins or orbitals brings, so the crystal may be unstable against one.", "Through its 5 to 7 N, each Ba shares faces with 0 to 7 Ba, edges with 2 to 7 Ba and 0 to 3 Nb, and corners with 3 to 13 Ba and 1 to 6 Nb. Through its 4 N, each Nb shares edges with 5 to 7 Ba, and corners with 6 to 10 Ba and 0 to 1 Nb (Nb–N–Nb 162°).", "The relaxed crystal is itself among the listed phases, one from the Materials Project, and the Materials Project or the COD lists a sample in its space group.", "No moments survive from a start with parallel spins.", "The band gap is indirect, from Γ to the zone-boundary point k = (0.5, 0.5, −0.5). The least direct gap lies at a point near k = (0.11, −0.04, 0.04). Here k is in the reciprocal axes of the conventional cell."]}, "run_times": {"relaxation_and_ground_state": ["The learned potential PET-MAD, first guess at the structure, which DFT may not use (80 atoms): 30 s on 4 vCPUs (AMD EPYC).", "r²SCAN single point, 3 runs (80 atoms): from 44 s (8 k-points, spin-polarised) to 51 s (30 k-points) on 16 vCPUs (AMD EPYC), summing to 2.3 min.", "r²SCAN relaxation, 2 runs (80 atoms): 33 s (6 k-points, 6 steps) and 65 s (8 k-points, 7 steps) on 16 vCPUs (AMD EPYC).", "r²SCAN single point with band energies, 3 runs (80 atoms, 8 k-points): from 47 s (bands at 15 k-points) to 2.4 min (bands at 80 k-points) on 16 vCPUs (AMD EPYC), summing to 4.2 min.", "Together these used 2.2 vCPU-hours."]}}